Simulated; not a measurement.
{"formula": "KH2PO4", "space_group": "Fdd2", "property": "surface energy and band edges", "of": {"face": "(0 1 0)", "termination": "H, with O at 0.73 Å and O at 1.57 Å beneath it as cut"}, "method": {"name": "r²SCAN on a slab, with HSE06 for the band edges that are marked so", "program": "dft", "known_error": "In our tests on ten faces, ionisation energies were on average 0.4 eV off in HSE06 and 0.8 in r²SCAN, and up to 1.1 and 1.7 too low (MgO), and seven faces' affinities 0.3 and 0.4 eV off on average, and up to 0.9 and 1.2; the surface energy is untested."}, "notes": ["The band edges are the crystal's own, and leave out the face's states in the gap.", "The cut isn't flat, but goes round some atoms.", "The slab is bare and stoichiometric. A learned potential (PET-OMat) chose its cut and starting positions, from which r²SCAN relaxed it, with its middle held. A reconstruction may have been missed.", "The remaining notes are on the crystal's structure and ground state.", "The gap in r²SCAN is typically 20 to 30% too narrow, by our tests."], "caution": "Some of these results are doubtful; see the notes after them.", "structure": {"cell": {"a": 10.597, "b": 10.522, "c": 6.948}, "sites": [["K", "8a", 0, 0, 0], ["H", "16b", 0.0351, 0.184, 0.6171], ["P", "8a", 0, 0, 0.4805], ["O", "16b", 0.034, 0.3851, 0.1184], ["O", "16b", 0.1161, 0.0343, 0.3652]], "relaxed_in": "r²SCAN", "starting_structure": "a measured one from the Crystallography Open Database", "slab": {"atoms": 48, "thickness_A": 15.8, "surface_cell": {"a": 6.34, "b": 6.34, "gamma": 113.5}}}, "values": {"surface_energy_J_per_m2": 0.34, "ionisation_energy_eV": 6.91, "electron_affinity_eV": 0.64, "ionisation_energy_hse06_eV": 7.77, "electron_affinity_hse06_eV": 0.35, "gap_at_face_eV": 5.86, "filled_surface_states_above_valence_top_eV": 0.11, "empty_surface_states_below_conduction_bottom_eV": 0.3, "tensile_surface_stress_averaged_over_directions_N_per_m": 0.2, "outer_atoms_move_out_from_slab_middle_A": {"H": -0.62}}, "ground_state": {"method": "r²SCAN", "program": "dft", "energy_above_hull_meV_per_atom": 0, "magnetic_order": "none"}, "notes_on_the_results": {"notes": ["Relaxing moves H atoms by up to 1.8 Å, so the values are of a face that has rearranged, and may no longer end as it was cut.", "The lowest of the face's empty states lies only 0.94 eV under the vacuum level, and so may reach well outside the face.", "The gap is wider than any in our tests, so the band edges may be off by more than in those.", "The cut breaks 10.9 K–O (2.79 to 2.85 Å) bonds per nm², besides 5.4 H–O (1.49 Å) contacts, for the two new faces together."]}, "run_times": {"this_property": ["The learned potential PET-OMat, first guess at the structure, which DFT may not use (16 atoms): 7 s on 4 vCPUs (Intel Xeon).", "The learned potential PET-OMat, screening and relaxations of candidate slabs, 3 runs (at most 128 atoms): from 2.3 min (1 face) to 10 min (13 faces) on 16 vCPUs, summing to 15 min.", "r²SCAN relaxation in a fixed cell, 6 runs (9 k-points, cell with vacuum): from 18 s (32 atoms, 7 steps) to 38 s (80 atoms, 7 steps) on 16 vCPUs (AMD EPYC), summing to 2.7 min.", "r²SCAN single point, 6 runs (cell with vacuum): from 14 s (48 atoms, 9 k-points) to 24 s (48 atoms, 16 k-points) on 16 vCPUs (AMD EPYC), summing to 1.9 min.", "r²SCAN single point, 6 runs: from 11 s (16 atoms, 80 k-points) to 31 s (48 atoms, 4 k-points, cell with vacuum) on 4 vCPUs (AMD EPYC), summing to 1.8 min.", "r²SCAN single point with band energies, 3 runs (cell with vacuum): from 41 s to 46 s (both of those: 48 atoms, 16 k-points, bands at 20 k-points) on 16 vCPUs (AMD EPYC), summing to 2.2 min.", "r²SCAN single point with band energies, 2 runs (16 atoms, bands at 1 k-point): 7 s (3×3×3 k-mesh) and 9 s (32 k-points) on 4 vCPUs (AMD EPYC).", "HSE06 single point with band energies (16 atoms, 3×3×3 k-mesh, bands at 1 k-point): 10 s on 16 vCPUs (AMD EPYC).", "HSE06 single point, 3 runs (4 k-points, cell with vacuum): from 18 s (32 atoms) to 28 s (48 atoms) on 16 vCPUs (AMD EPYC), summing to 67 s.", "Together these used 6.4 vCPU-hours.", "These runs were for 3 cuts of its faces together."]}}